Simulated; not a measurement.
{"formula": "Zr2In5", "space_group": "P4/mbm", "property": "relaxed structure and formation energy", "method": {"name": "r²SCAN", "program": "dft", "known_error": "On alloys and other crystals with few anions or none in our tests, it missed measured formation enthalpies by 0.05 eV per atom and volumes by 1.5% on average. Its competing phases and elements may have used any of our builds. Put on one zero, their energies agreed within 0.13 meV per atom in nine of ten, but about one magnetic run in fifty ended in another state."}, "notes": ["A learned potential took the relaxation's first steps, and DFT finished it. No distortion of lower symmetry was looked for, except any that an order of spins or orbitals brings, so the crystal may be unstable against one.", "The hull is built from a list of measured and predicted phases of these elements, in the same method. Most of those were relaxed by a learned potential and then loosely by DFT, which in a few left the potential's cell as it was.", "In our tests the cohesive energies of 22 transition metals missed by 0.4 eV per atom on average, and a compound carries its elements' errors in proportion.", "The states at the Fermi level are averaged over about 0.1 eV.", "A label such as In1 counts that element's sites, in the structure's order.", "The formation energy is relative to ω-Zr (lower in r²SCAN than its usual form) and tetragonal In.", "Our list of phases has no other structure of this formula, so none was compared."], "structure": {"cell": {"a": 10.352, "c": 3.099}, "sites": [["Zr", "4g", 0.1804, 0.6804, 0], ["In", "2c", 0, 0.5, 0.5], ["In", "8j", 0.0612, 0.2086, 0.5]], "relaxed_in": "r²SCAN", "before_relaxation": {"source": "a calculated one, made by putting other elements into a structure from the Materials Project or the Crystallography Open Database and relaxing it with the learned potential PET-OMat", "space_group": "P4/mbm", "cell": {"a": 10.456, "c": 3.099}, "sites": [["Zr", "4g", 0.1818, 0.6818, 0], ["In", "2c", 0, 0.5, 0.5], ["In", "8j", 0.06, 0.2088, 0.5]]}}, "values": {"formation_energy_eV_per_atom": -0.363, "energy_above_hull_meV_per_atom": 0, "cohesive_energy_eV_per_atom": 3.7, "band_gap_eV": 0.0, "states_at_fermi_level_per_eV_per_atom": 0.52, "unenhanced_sommerfeld_coefficient_mJ_per_K2_per_mol_of_atoms": 1.23, "density_g_per_cm3": 7.57, "volume_Å3_per_atom": 23.72, "magnetic_order": "none", "dimensions_of_bonding": 3, "is_polar": false, "nearest_neighbours_Å": {"Zr–In": 3.06, "In–In": 3.08}, "neighbours": {"Zr": "10 In (2 at 3.06, 4 at 3.10 and 4 at 3.16 Å) and 2 Zr at 3.10 Å", "In1": "4 Zr at 3.06 Å and 6 In (4 at 3.08 and 2 at 3.10 Å)", "In2": "6 In at 3.08 to 3.37 Å and 4 Zr (2 at 3.10 and 2 at 3.16 Å)"}, "lowest_mixture_of_other_formulas": [{"formula": "ZrIn3", "space_group": "I4/mmm", "share_of_atoms": 0.571, "formation_energy_eV_per_atom": -0.335, "structure_is_from": "the Materials Project"}, {"formula": "ZrIn2", "space_group": "I4_1/amd", "share_of_atoms": 0.429, "formation_energy_eV_per_atom": -0.4, "structure_is_from": "the Materials Project"}], "energy_above_that_mixture_meV_per_atom": -1}, "notes_on_the_results": {"notes": ["The relaxed crystal is itself among the listed phases, one built by analogy with a form of Hf₂In₅.", "No lower state came from starting with parallel or opposed spins. The first, coarse run had moments, which died in the relaxation."]}, "run_times": {"relaxation_and_ground_state": ["The learned potential PET-MAD, first guess at the structure, which DFT may not use (14 atoms): 18 s on 4 vCPUs (AMD EPYC).", "r²SCAN single point, 5 runs (14 atoms): from 12 s (108 k-points, light settings) to 25 s (108 k-points, spin-polarised, light settings) on 4 vCPUs (AMD EPYC), summing to 99 s.", "r²SCAN single point, 5 runs (spin-polarised, light settings): from 11 s (14 atoms, 108 k-points) to 16 s (28 atoms, 54 k-points) on 16 vCPUs (AMD EPYC), summing to 67 s.", "r²SCAN relaxation, 2 runs (14 atoms, 108 k-points, spin-polarised, 4 steps): 17 to 20 s each on 16 vCPUs (AMD EPYC).", "r²SCAN single point with band energies (14 atoms, 144 k-points, bands at 102 k-points): 16 s on 16 vCPUs (AMD EPYC).", "Together these used 40 vCPU-minutes."]}}